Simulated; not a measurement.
{"formula": "InIr4Te8", "space_group": "F-43m", "property": "Bader charges", "method": {"name": "r²SCAN+rVV10, with Bader's analysis of the density", "program": "our DFT code", "known_error": "In our tests on over 100 crystals, our DFT code's and VASP's mean charges of an element differed by 0.01 e in the median, and by about 0.3 e at most, in perchlorates, where our DFT code's match a calculation with all the electrons."}, "notes": ["Sites are numbered by element in the order of the structure's list, and are given only where an element's atoms differ by 0.05 e or more.", "A Bader charge is not an oxidation state: in a salt it's usually smaller, and in an alloy it also counts how the atoms share the space.", "Our own script averages the atoms' charges, and gives any maximum of the density on a bond between two like atoms of a non-metal or metalloid to those atoms.", "Electrons between the atoms, as in an electride, count as an atom's unless the density has a maximum there.", "The values leave out spin–orbit coupling."], "caution": "The crystal's structure or ground state is in some doubt; see the notes after the results.", "structure": {"cell": {"a": 11.322}, "sites": [["In", "4a", 0, 0, 0], ["Ir", "16e", 0.3778, 0.3778, 0.3778], ["Te", "16e", 0.1426, 0.1426, 0.1426], ["Te", "16e", 0.611, 0.611, 0.611]], "relaxed_in": "r²SCAN+rVV10", "starting_structure": "a calculated one from the Alexandria database"}, "values": {"mean_charges_e": {"In": 0.66, "Ir": -0.36, "Te": 0.1}, "charges_of_unlike_sites_e": {"Te1": 0.0, "Te2": 0.19}, "mean_basin_volumes_Å3": {"In": 26.4, "Ir": 20.6, "Te": 31.8}}, "ground_state": {"method": "r²SCAN+rVV10", "program": "our DFT code", "energy_above_hull_meV_per_atom": 80, "magnetic_order": "none"}, "notes_on_the_results": {"notes": ["The remaining notes are on the crystal's structure and ground state.", "The ground state's Fermi level lies less than 0.1 eV below a gap of about 0.6 eV, with 1 hole between them for every 13 atoms.", "Spin–orbit coupling takes the ground state's density of states at the Fermi level from 0.83 to 0.44 per eV per atom. So large a change may come from a sharp peak, and is then unreliable."]}, "run_times": {"this_property": ["Our DFT code, r²SCAN+rVV10 single point with Bader charges (13 atoms, 6×6×6 k-mesh): 64 s on 4 vCPUs (Intel Xeon)."]}}